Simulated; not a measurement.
{"formula": "Sc2IrGe3", "space_group": "Cm", "property": "optical response and colour of a metal", "method": {"name": "r²SCAN", "program": "dft", "known_error": "In our tests on 21 metals, its reflectance near 633 nm missed the measured one by 4 percentage points in the median, but by 19 to 28 in copper, TiN and AuAl₂, and in an earlier test by 38 in VN."}, "notes": ["The spectrum is that of independent particles, without local fields or spin–orbit coupling. The free electrons' damping isn't calculated, but taken as 0.1 eV. The transitions between bands are smeared by 0.1 eV, and their lifetimes, which would smooth peaks and dips, are left out.", "A reflectance is a flat surface's at normal incidence, and the colour is that of its mirror reflection in daylight. They and ε are means over polarisations. The film is free-standing and has that mean ε, and the sunlight is AM1.5G. The sphere is far smaller than the wavelength, and a value for a range is a mean over photon energy.", "The lowest plasmon is taken as the first energy at which ε₁ rises through zero with an ε₂ under 2, or under 5 if that zero is sharp. The strongest peak of energy loss can lie far higher. Over 8 eV ε₁ often grazes zero, so the plasmon can be many eV wide, and another zero could have counted. Its energy hasn't been tested against measurement."], "structure": {"cell": {"a": 9.837, "b": 4.254, "c": 6.552, "beta": 129.26}, "sites": [["Sc", "2a", 0, 0, 0], ["Sc", "2a", 0.1154, 0, 0.6127], ["Ir", "2a", 0.3793, 0, 0.5763], ["Ge", "2a", 0.3907, 0, 0.2047], ["Ge", "2a", 0.6868, 0, 0.9516], ["Ge", "2a", 0.7273, 0, 0.4026]], "relaxed_in": "r²SCAN", "starting_structure": "a calculated one from the Alexandria database"}, "values": {"unscreened_plasma_energy_of_free_electrons_eV": 3.28, "least_unscreened_plasma_energy_over_polarisations_eV": 2.86, "polarisation_of_plasmon_and_onset": "in the direction in which the crystal conducts best", "lowest_plasmon_eV": 17.42, "interband_onset_eV": null, "reflectance_percent": {"450 nm": 54, "550 nm": 54, "633 nm": 56, "650 nm": 56}, "permittivity_at_633_nm": {"ε1": 2.0, "ε2": 25}, "interband_ε2": {"0.5 eV": 61, "0.75 eV": 47, "1 eV": 41, "1.25 eV": 37, "1.5 eV": 26, "2 eV": 24, "3 eV": 16, "5 eV": 10}, "colour_CIELAB": {"L*": 79, "a*": 1, "b*": 1, "C*": 1}, "sunlight_absorbed_by_an_opaque_piece_percent": 42, "daylight_through_a_10_nm_film_percent": 20, "width_of_hyperbolic_range_eV": 0.0, "absorption_of_a_small_sphere_in_water_um2_per_um3": {"400 to 700 nm": 12, "700 to 1350 nm": 4.4}, "mean_interband_ε2_from_800_to_2500_nm": 41}, "ground_state": {"method": "r²SCAN", "program": "dft", "energy_above_hull_meV_per_atom": 105, "magnetic_order": "none"}, "notes_on_the_results": {"notes": ["The free electrons' plasma energy is 3.28 eV (3.8 nearly perpendicular to the bc plane, 3.1 along b and 2.9 at 4° from c). The plasmon is given for light polarised in the direction in which the crystal conducts best. That polarisation's ε₁ first rises through zero at 0.62 eV, but with an ε₂ of 59 that is too damped to count as a plasmon. The lowest zero that is sharp, or has little loss, is the plasmon at 17.42 eV.", "Up to 8 eV, the mean ε₂ of the transitions between bands has a local peak of 62 at 0.5 eV. For light polarised in the direction in which the crystal conducts best, the ε₂ of the transitions between bands is already over 1 at 0.3 eV, the lowest energy that is looked at, so no onset is given. A clear window, in which it stays under 1 just above the plasmon, is looked for only where the plasmon lies under 5 eV.", "At 633 nm, by axis, ε is −1.8 + 22i along b, −1.6 + 30i at 14° from a and 9.4 + 22i at 25° from c. Depending on the polarisation, the reflectance runs from 50 to 61%, a contrast of 11 points.", "The absorption of a small sphere of it in water has no strong, clear peak between 0.5 and 5 eV, but rises to 53 μm² per μm³ by 5 eV. The sphere's plasmon needs ε₁ near −3.5 and a small ε₂.", "From 1.17 eV to 3.57 eV, ε₁ is negative for one polarisation and positive for another, and that is the widest of several such stretches. But to count as hyperbolic it has to be larger in size than ε₂ in both, and no such range is 0.05 eV wide. Within that stretch it comes nearest at 2.47 eV, where ε is −4.2 + 24i at 26° from a and 4.0 + 23i at 13° from c."]}, "run_times": {"this_property": ["r²SCAN single point with independent-particle optics (6 atoms, 560 k-points, 280-point k-mesh for the optics, 88 bands, k·p interpolation between the k-points): 2.4 min on 4 vCPUs (Intel Xeon)."]}}